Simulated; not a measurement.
{"material": "amorphous Ga₄₀Sn₃₆Zn₂₄ oxide", "family": "amorphous oxide semiconductors", "design": {"base": "Ga", "second": "Zn", "second_percent": 24, "third": "Sn", "third_percent": 36, "fourth": null, "fourth_percent": 0}, "nominal_atomic_percent": {"Ga": 15.62, "O": 60.94, "Sn": 14.06, "Zn": 9.38}, "method": "One cell of this glass, which learned potentials quenched from the melt and DFT then relaxed. One cell's values scatter about the glass's. Springs kept the hot anions from pairing. So fast a quench leaves more disorder than a real glass has, and the composition may really crystallise or unmix. VASP then calculated the cells in r²SCAN+rVV10 at one k-point, without spin. A cell counts as relaxed if no force is over 0.15 eV/Å. A learned potential proposes how the ions follow a strain or a field, and directions in which it slides are pinned. That can leave one cell's modulus a fifth too high. The moduli are Voigt's averages, an upper bound. Neighbours are counted within 1.32 times the cation's usual distance to its three nearest anions, and their means are over the cations. The mean bond length averages each kind of bond's median. The formation energy is from the elements' crystals and molecules, whose runs had their own cutoff and k-meshes, with no correction. The electrons' responses are plain r²SCAN's. ε∞ is from our DFT code, by perturbation theory on a 3×3×3 mesh, with the cells as VASP had relaxed them. The ions' part of κ is VASP's, with Born charges from a finite field at one k-point. The spectrum is VASP's, of independent electrons on a 3×3×3 mesh, with the empty bands raised by HSE06's shift. Tauc's line is fitted where α is 30,000 to 200,000 per cm, and no gap is given where it ends well below the cells' lowest transitions. The index is at 633 nm, from our DFT code's ε∞, with that spectrum's dispersion.", "check_against_measurements": {"summary": "Against measurements on dense films and bulk glasses of oxides and oxynitrides, this method's mean error, and its root-mean-square error in a change, were: density 1% low and 5% (45 cases); Young's modulus 18% low and 21% (29 cases); index 1% high and 3% (34 cases); dielectric constant κ 3% low and 37% (76 cases); Tauc gap 13% low and 23% (31 cases, and 1 with no value). Over amorphous materials of all sorts, they were 1% high and 2% for 50 bond lengths, and 1% high and 13% for 53 coordination numbers. No formation energy or thermal conductivity was compared. Those cases had ε∞ from VASP's finite field at one k-point, so the index and κ with our DFT code's ε∞ haven't been compared with measurements.", "properties": {"density": {"bar": "met", "least_change_taken_as_resolved": "12%"}, "Young's modulus": {"bar": "missed, with an error in a change of 21% (23% among films), against a bar of 11% and 64% for predicting no change", "least_change_taken_as_resolved": "26%"}, "refractive index": {"bar": "missed, with an error in a change of 4.1% among films, against a bar of 3.5% and 19% for predicting no change", "least_change_taken_as_resolved": "7%"}, "dielectric constant κ": {"bar": "missed, with an error in a change of 37% (45% among films), against a bar of 15% and 90% for predicting no change", "least_change_taken_as_resolved": "57%"}, "mean bond length": {"bar": "missed, with an error in a change of 2.7% among films, against a bar of 2% and 22% for predicting no change", "least_change_taken_as_resolved": "4%"}, "mean coordination number": {"bar": "missed, with an error in a change of 13% (15% among films), against a bar of 10% and 69% for predicting no change", "least_change_taken_as_resolved": "17%"}}}, "atoms_in_the_cell": {"Ga": 16, "O": 61, "Sn": 14, "Zn": 9}, "density_g_per_cm3": 6.001, "youngs_modulus_gpa": 127.752, "mean_coordination": 5.051, "mean_bond_length_angstrom": 1.986, "formation_energy_ev_per_atom": -1.834, "static_dielectric_constant": 12.551, "refractive_index": 2.054, "bulk_modulus_gpa": 107.349, "shear_modulus_gpa": 49.073, "electronic_dielectric_constant": 4.047, "hse06_gap_between_levels_at_gamma_ev": 2.648, "failures": [], "structure_from_the_learned_potential": {"cubic_cell_side_angstrom": 10.651, "positions_angstrom": {"Ga": [[4.946, 10.276, 10.105], [4.755, 0.27, 7.096], [0.834, 3.801, 5.308], [9.231, 6.018, 6.258], [9.07, 7.162, 3.063], [10.351, 0.819, 10.503], [1.143, 1.704, 2.407], [4.806, 7.475, 10.46], [6.336, 0.863, 4.216], [4.365, 7.829, 5.565], [2.854, 5.467, 3.848], [0.092, 6.905, 0.187], [0.62, 9.47, 2.234], [6.295, 3.232, 7.502], [4.254, 5.007, 8.392], [8.11, 0.884, 6.588]], "O": [[3.008, 3.788, 9.265], [3.671, 8.931, 10.47], [9.852, 0.288, 6.769], [8.789, 5.33, 7.973], [7.882, 1.609, 4.926], [0.449, 6.119, 6.561], [5.278, 9.598, 8.424], [4.857, 5.22, 3.915], [6.874, 5.014, 0.867], [2.556, 5.881, 2.039], [8.755, 3.921, 10.024], [10.422, 8.29, 3.545], [1.054, 5.501, 10.015], [10.012, 6.104, 1.763], [0.573, 10.327, 8.963], [1.186, 8.214, 0.942], [8.393, 6.286, 4.56], [4.221, 3.776, 1.368], [5.575, 1.621, 8.179], [0.594, 7.825, 9.004], [0.878, 3.119, 7.065], [6.545, 1.78, 1.028], [6.52, 7.418, 9.588], [0.808, 5.404, 4.122], [9.401, 1.843, 1.155], [4.731, 1.309, 5.408], [10.625, 2.037, 9.085], [9.473, 9.889, 0.732], [8.017, 2.392, 7.658], [4.049, 1.065, 0.084], [6.279, 9.612, 0.597], [5.745, 7.893, 4.268], [7.755, 7.85, 1.948], [2.91, 7.105, 4.699], [8.285, 9.504, 8.808], [3.048, 0.715, 8.035], [1.187, 0.412, 0.934], [3.294, 6.324, 7.481], [2.932, 1.58, 2.957], [7.422, 10.256, 3.313], [6.603, 4.09, 5.711], [10.619, 0.288, 3.208], [8.654, 7.797, 6.904], [6.102, 4.641, 8.727], [3.934, 9.582, 5.886], [5.727, 7.141, 6.693], [0.67, 8.868, 6.228], [4.917, 10.568, 3.069], [2.329, 9.359, 3.142], [4.914, 7.39, 1.691], [8.609, 3.921, 2.789], [4.448, 3.705, 7.012], [5.704, 2.546, 3.452], [2.741, 3.871, 4.791], [9.002, 7.051, 10.173], [1.192, 3.423, 1.353], [3.936, 5.956, 10.088], [9.578, 4.115, 5.867], [0.324, 2.802, 3.77], [1.672, 0.801, 5.517], [6.786, 10.263, 6.397]], "Sn": [[3.212, 0.093, 4.361], [1.186, 1.129, 7.51], [6.097, 8.884, 2.61], [2.646, 4.59, 0.429], [1.515, 6.287, 8.185], [10.574, 4.398, 2.599], [4.676, 1.87, 1.815], [6.837, 8.575, 7.56], [7.87, 3.198, 1.05], [4.709, 3.445, 5.031], [10.083, 9.016, 7.779], [9.641, 3.481, 8.06], [8.01, 8.722, 0.049], [7.61, 5.585, 9.686]], "Zn": [[1.872, 9.505, 10.162], [8.177, 3.49, 4.655], [2.941, 7.825, 2.095], [5.344, 5.328, 2.009], [3.901, 2.155, 9.057], [0.094, 10.299, 5.015], [6.447, 6.118, 4.988], [8.803, 0.432, 2.357], [0.987, 7.43, 4.965]]}}, "structure_relaxed_by_dft": {"cubic_cell_side_angstrom": 10.631, "positions_angstrom": {"Ga": [[4.954, 10.278, 10.087], [4.741, 0.259, 7.09], [0.836, 3.795, 5.306], [9.215, 6.002, 6.241], [9.045, 7.137, 3.049], [10.329, 0.814, 10.479], [1.142, 1.706, 2.403], [4.794, 7.475, 10.438], [6.326, 0.843, 4.233], [4.337, 7.788, 5.588], [2.843, 5.45, 3.821], [0.106, 6.897, 0.167], [0.597, 9.456, 2.217], [6.293, 3.226, 7.494], [4.255, 5.016, 8.359], [8.098, 0.885, 6.593]], "O": [[2.997, 3.786, 9.231], [3.67, 8.936, 10.465], [9.842, 0.281, 6.757], [8.762, 5.328, 7.956], [7.884, 1.601, 4.921], [0.458, 6.086, 6.538], [5.265, 9.559, 8.409], [4.845, 5.203, 3.91], [6.856, 5.006, 0.862], [2.542, 5.865, 2.012], [8.756, 3.928, 10.015], [10.384, 8.285, 3.539], [1.04, 5.468, 9.974], [10.0, 6.099, 1.746], [0.572, 10.305, 8.952], [1.196, 8.204, 0.933], [8.375, 6.255, 4.548], [4.208, 3.767, 1.367], [5.576, 1.605, 8.181], [0.602, 7.799, 8.973], [0.91, 3.131, 7.072], [6.527, 1.774, 1.009], [6.51, 7.411, 9.572], [0.795, 5.401, 4.104], [9.374, 1.839, 1.149], [4.725, 1.304, 5.407], [10.599, 2.033, 9.068], [9.472, 9.857, 0.748], [8.014, 2.391, 7.671], [4.03, 1.074, 0.091], [6.272, 9.6, 0.609], [5.725, 7.873, 4.28], [7.726, 7.823, 1.938], [2.9, 7.096, 4.661], [8.274, 9.496, 8.797], [3.041, 0.712, 8.032], [1.197, 0.419, 0.926], [3.303, 6.351, 7.433], [2.931, 1.59, 2.964], [7.412, 10.215, 3.323], [6.598, 4.073, 5.706], [10.586, 0.304, 3.2], [8.642, 7.787, 6.885], [6.097, 4.641, 8.717], [3.914, 9.556, 5.887], [5.73, 7.103, 6.698], [0.674, 8.844, 6.212], [4.9, 10.537, 3.067], [2.305, 9.353, 3.142], [4.901, 7.374, 1.693], [8.585, 3.923, 2.777], [4.436, 3.695, 6.998], [5.709, 2.537, 3.446], [2.732, 3.861, 4.788], [8.988, 7.047, 10.144], [1.182, 3.412, 1.334], [3.905, 5.962, 10.05], [9.564, 4.088, 5.87], [0.317, 2.802, 3.765], [1.665, 0.808, 5.508], [6.763, 10.243, 6.378]], "Sn": [[3.197, 0.089, 4.359], [1.182, 1.13, 7.495], [6.077, 8.858, 2.618], [2.638, 4.575, 0.415], [1.525, 6.262, 8.157], [10.551, 4.389, 2.58], [4.667, 1.865, 1.82], [6.831, 8.556, 7.547], [7.85, 3.194, 1.041], [4.701, 3.435, 5.02], [10.073, 8.996, 7.768], [9.638, 3.49, 8.056], [7.997, 8.711, 0.054], [7.604, 5.586, 9.671]], "Zn": [[1.891, 9.523, 10.152], [8.172, 3.481, 4.638], [2.927, 7.82, 2.093], [5.33, 5.329, 2.002], [3.898, 2.16, 9.047], [0.083, 10.273, 4.993], [6.432, 6.097, 4.982], [8.774, 0.439, 2.366], [0.982, 7.415, 4.93]]}}, "run_times": ["r²SCAN response to a field in our DFT code, 4 runs (95 to 102 atoms): 28 to 33 s each on one H100."]}